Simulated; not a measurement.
{"formula": "PtGeS", "space_group": "P2_13", "property": "electric field gradients and quadrupole couplings", "method": {"name": "r²SCAN", "program": "dft", "known_error": "In our tests on 74 crystals, 83 quadrupole couplings of various elements lay typically 10% from the measured ones, and within 25% four times in five, though small ones can be far off."}, "notes": ["The gradients are for atoms at rest. Vzz is the tensor's principal value of largest size. A coupling is the size of eQVzz/h, for the isotope's tabulated quadrupole moment Q (Stone, IAEA, INDC(NDS)-0833, 2021).", "Spin–orbit coupling is left out, which can move the gradients at and beside Pt. In our tests it moved some heavy elements' by next to nothing, and Bi's in Bi₂Se₃ by over half.", "The remaining notes are on the crystal's structure and ground state.", "The gap in r²SCAN is typically 20 to 30% too narrow, by our tests."], "structure": {"cell": {"a": 5.901}, "sites": [["Pt", "4a", 0.2508, 0.2508, 0.2508], ["Ge", "4a", 0.8636, 0.8636, 0.8636], ["S", "4a", 0.6357, 0.6357, 0.6357]], "relaxed_in": "r²SCAN", "starting_structure": "a guess, made by putting other elements into another crystal's structure, and relaxing or resizing it with learned potentials"}, "values": {"sites": {"Pt": {"Vzz_1e21_V_per_m2": null}, "Ge": {"Vzz_1e21_V_per_m2": 13.2, "asymmetry": 0.0, "isotope": "73Ge", "quadrupole_coupling_size_MHz": 62.6, "highest_NQR_line_MHz": 10.4}, "S": {"Vzz_1e21_V_per_m2": 0.27, "asymmetry": 0.0, "Vzz_axis": "along ⟨111⟩ (towards a neighbouring Ge)", "isotope": "33S", "quadrupole_coupling_size_MHz": 0.452, "highest_NQR_line_MHz": 0.226}}}, "ground_state": {"method": "r²SCAN", "program": "dft", "energy_above_hull_meV_per_atom": 18, "magnetic_order": "none"}, "notes_on_the_results": {"notes": ["In 10²¹ V/m², Vzz comes out as −7.89 (asymmetry 0.00) at Pt. That isn't given as a value, since it's what is left of large parts that cancel, on which our codes have disagreed.", "Among the atoms of S, Vzz lies along 4 different directions.", "By Löwdin's projections, S's p orbital along the axis of Vzz holds 1.43 electrons, and the two across it 1.54 each on average. These counts move charge from anions to cations, so they compare only between sites with like neighbours, and to about 0.03 electron. In our tests an imbalance of under 0.2 electron followed the gradient poorly.", "The remaining notes are on the crystal's structure and ground state.", "The crystal lies 18 meV per atom above another structure of this formula, one from the Materials Project in space group Pca2_1."]}, "run_times": {"this_property": ["r²SCAN single point with electric field gradients (12 atoms, 250 k-points): 14 s on 4 vCPUs (AMD EPYC).", "r²SCAN single point (12 atoms, 250 k-points): 19 s on 4 vCPUs (AMD EPYC).", "Together these used 2.2 vCPU-minutes."]}}